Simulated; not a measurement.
{"formula": "Ag5ZnAl6", "space_group": "Cmmm", "property": "electric field gradients and quadrupole couplings", "method": {"name": "r²SCAN", "program": "dft", "known_error": "In our tests on 74 crystals, 83 quadrupole couplings of various elements lay typically 10% from the measured ones, and within 25% four times in five, though small ones can be far off."}, "notes": ["The gradients are for atoms at rest. Vzz is the tensor's principal value of largest size. A coupling is the size of eQVzz/h, for the isotope's tabulated quadrupole moment Q (Stone, IAEA, INDC(NDS)-0833, 2021). A site's number counts its element's sites in the structure's order."], "caution": "Some of these results are doubtful; see the notes after them.", "values": {"sites": {"Ag1": {"Vzz_1e21_V_per_m2": -0.96, "asymmetry": 0.14}, "Ag2": {"Vzz_1e21_V_per_m2": 0.29, "asymmetry": 0.38}, "Ag3": {"Vzz_1e21_V_per_m2": -0.79, "asymmetry": 0.35}, "Zn": {"Vzz_1e21_V_per_m2": -0.73, "asymmetry": 0.15, "isotope": "67Zn", "quadrupole_coupling_size_MHz": 2.16, "highest_NQR_line_MHz": 0.644}, "Al1": {"Vzz_1e21_V_per_m2": 0.42, "asymmetry": 0.45, "Vzz_axis": "along c", "isotope": "27Al", "quadrupole_coupling_size_MHz": 1.48, "highest_NQR_line_MHz": 0.429}, "Al2": {"Vzz_1e21_V_per_m2": 0.31, "asymmetry": 0.34, "Vzz_axis": "along c", "isotope": "27Al", "quadrupole_coupling_size_MHz": 1.11, "highest_NQR_line_MHz": 0.326}}}, "structure": {"cell": {"a": 4.036, "b": 12.139, "c": 8.024}, "sites": [["Ag", "2a", 0, 0, 0], ["Ag", "4i", 0, 0.333, 0], ["Ag", "4j", 0, 0.3364, 0.5], ["Zn", "2d", 0, 0, 0.5], ["Al", "4l", 0, 0.5, 0.2528], ["Al", "8n", 0, 0.1655, 0.2531]], "relaxed_in": "r²SCAN", "starting_structure": "a calculated one from the Alexandria database"}, "ground_state": {"method": "r²SCAN", "program": "dft", "energy_above_hull_meV_per_atom": 78, "magnetic_order": "none"}, "notes_on_the_results": {"notes": ["At Al1, a coarser mesh of k-points changes the gradient by 5%.", "At Al2, a coarser mesh of k-points changes the gradient by 9%.", "By Löwdin's projections, Al1's p orbital along the axis of Vzz holds 0.93 electrons, and the two across it 0.82 each on average; Al2's p orbital along the axis of Vzz holds 0.91 electrons, and the two across it 0.80 each on average. These counts move charge from anions to cations, so they compare only between sites with like neighbours, and to about 0.03 electron. In our tests an imbalance of under 0.2 electron followed the gradient poorly.", "At Ag1, Ag2, Ag3 and Zn, a coarser mesh of k-points may change the gradient by up to a quarter, or by 0.04 × 10²¹ V/m² where it is small.", "The remaining notes are on the crystal's structure and ground state.", "The crystal's relaxation began in space group P2/m with 12 atoms in the primitive cell, and ended within 0.03 Å of the higher symmetry of space group Cmmm."]}, "run_times": {"this_property": ["r²SCAN single point with electric field gradients, 2 runs (12 atoms): 9 s (432 k-points) and 33 s (960 k-points) on 16 vCPUs (Intel Xeon).", "r²SCAN single point (12 atoms, 432 k-points): 22 s on 16 vCPUs (Intel Xeon).", "Together these used 17 vCPU-minutes."]}}